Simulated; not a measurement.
{"formula": "SiC", "space_group": "P6_3mc", "property": "Seebeck coefficient against doping and temperature", "of": {"carriers": "holes"}, "method": {"name": "Boltzmann equation at a constant relaxation time, on HSE06's bands with spin–orbit coupling, as our own script fitted them to its levels and r²SCAN's", "program": "The DFT code and BoltzTraP2 26.3.1", "known_error": "In our only tests with gaps over 1 eV in r²SCAN, on three oxides and TiCoSb, whose gaps reach 2.2 eV, it fell short of all 14 measured coefficients, typically by a third. Our checks add no k-points between the lines that a note describes, so a value can occasionally be off by several times what they show, above all where many bands cross near an edge, as in a supercell."}, "notes": ["Each mass is that of one parabolic band with as many holes and the same conductivity or Seebeck coefficient.", "The values without an axis are for grains of all orientations side by side.", "While one sign of carrier conducts, the coefficient depends on how the relaxation time changes with energy, and not on its length. The second set of values has scattering in proportion to the density of states, which in doped crystals missed measurements by more, nearly always falling short, and sometimes had the wrong sign.", "Doping only moves the Fermi level in the static crystal's bands, which is crude at 10²¹ per cm³. Phonon drag and polarons are left out, and whether the crystal can be so doped or so heated isn't calculated.", "The remaining notes are on the crystal's structure and ground state.", "The gap in r²SCAN is typically 20 to 30% too narrow, by our tests."], "caution": "Some of these results are doubtful; see the notes after them.", "structure": {"cell": {"a": 3.079, "c": 20.137}, "sites": [["Si", "2a", 0, 0, 0], ["Si", "2b", "1/3", "2/3", 0.1249], ["Si", "2b", "1/3", "2/3", 0.3751], ["Si", "2b", "1/3", "2/3", 0.75], ["C", "2a", 0, 0, 0.0938], ["C", "2b", "1/3", "2/3", 0.2186], ["C", "2b", "1/3", "2/3", 0.4688], ["C", "2b", "1/3", "2/3", 0.844]], "relaxed_in": "r²SCAN", "starting_structure": "a measured one from the Crystallography Open Database"}, "values": {"net_doping_per_cm3": [1e+18, 1e+19, 1e+20, 1e+21], "seebeck_coefficient_microvolt_per_K": {"300 K": [605, 407, 214, 69], "600 K": [692, 494, 298, 127], "900 K": [747, 549, 352, 169]}, "seebeck_coefficient_with_scattering_by_density_of_states_microvolt_per_K": {"300 K": [553, 356, 169, 49], "600 K": [644, 447, 253, 96], "900 K": [701, 503, 308, 134]}, "seebeck_coefficient_by_axis_microvolt_per_K": {"a": {"300 K": [605, 407, 215, 72], "600 K": [695, 497, 301, 128], "900 K": [749, 551, 354, 170]}, "c": {"300 K": [603, 406, 211, null], "600 K": [686, 488, 292, null], "900 K": [null, null, null, null]}}, "conductivity_over_relaxation_time_1e18_per_ohm_m_s": {"300 K": [0.023, 0.23, 2.3, 21], "600 K": [0.022, 0.22, 2.2, 21], "900 K": [0.021, 0.21, 2.1, 21]}, "conductivity_over_relaxation_time_by_axis_1e18_per_ohm_m_s": {"a": {"300 K": [0.024, 0.24, 2.4, 22], "600 K": [0.023, 0.23, 2.3, 22], "900 K": [0.023, 0.23, 2.3, 22]}, "c": {"300 K": [0.022, 0.22, 2.2, null], "600 K": [0.02, 0.2, 2.0, null], "900 K": [null, null, null, null]}}, "fermi_level_below_the_valence_band_top_eV": {"300 K": [-0.11, -0.05, 0.02, 0.15], "600 K": [-0.28, -0.16, -0.04, 0.14], "900 K": [-0.48, -0.3, -0.11, 0.11]}, "conductivity_mass_in_electron_masses": {"300 K": [1.2, 1.2, 1.2, 1.4], "600 K": [1.3, 1.3, 1.3, 1.4], "900 K": [1.3, 1.3, 1.3, 1.3]}, "seebeck_mass_in_electron_masses": {"300 K": [2.4, 2.4, 2.3, 2.4], "600 K": [2.3, 2.3, 2.3, 2.4], "900 K": [2.4, 2.4, 2.4, 2.4]}, "highest_power_factor_over_relaxation_time_1e10_W_per_m_K2_s": {"300 K": 12, "600 K": 34, "900 K": 60}, "doping_at_that_power_factor_per_cm3": {"300 K": 2e+20, "600 K": 1e+21, "900 K": 1e+21}, "seebeck_coefficient_at_that_power_factor_microvolt_per_K": {"300 K": 148, "600 K": 127, "900 K": 169}, "gap_of_these_bands_eV": 2.65}, "ground_state": {"method": "r²SCAN", "program": "dft", "energy_above_hull_meV_per_atom": 0, "magnetic_order": "none"}, "notes_on_the_results": {"notes": ["The bands are r²SCAN's, corrected by a fit to HSE06's own levels at 53 k-points. Near the edges the fit misses a point that is left out of it by about 1 meV, on average.", "The bands have a gap of 2.65 eV, against a gap of 2.13 eV in r²SCAN with spin–orbit coupling.", "The sums count the calculated bands' states within 1.2 eV of the band edges, with BoltzTraP2's limit on the Fermi function's argument (fd._FD_XMAX) set to 60. For the second set, our script finds the mean squared velocity at each energy in bins of 0.005 meV, on up to eight randomly shifted k-meshes.", "BoltzTraP2 interpolated the bands from 315 k-points that symmetry leaves distinct, and misses further points near the edges by about 2 meV. The crystal's lattice planes lie up to 20.1 Å apart, so each k-point near a band edge was put on a line of 16 across the zone, at right angles to those planes. As a check, the sums were repeated with lines of half as many, and with a Fourier series that is smoother from one line to the next, each time with other random shifts. That changes the given tables of Seebeck coefficients and conductivities by 5% or less, with a coefficient's size taken as at least 86 μV/K and at most 500. Any that it changes by over 5%, or doesn't give, is null, as is an axis's coefficient wherever its conductivity is. So is any mass or power factor that rests on one, or itself changes by over 10%, or whose best doping isn't settled.", "The highest power factor is sought among the dopings of 10¹⁷ to 10²¹ per cm³ that give the coefficient the carriers' own sign, and leave the Fermi level within 0.5 eV of the gap. At 600 and 900 K it is still rising at one of those limits.", "The remaining notes are on the crystal's structure and ground state.", "One structure of this formula that might lie lower, SiC (a second form in space group R3m, with 98 atoms in its primitive cell), went uncalculated, so the energy above the hull may be too low."]}, "run_times": {"this_property": ["r²SCAN+SOC single point with band energies, 6 runs (16 atoms, 128 k-points): from 6 s (bands at 7 k-points) to 35 s (bands at 191 k-points) on 16 vCPUs (AMD EPYC), summing to 1.9 min.", "Gaussian-process model of a hybrid's correction to the bands, 3 runs: 1 s each on 4 vCPUs (AMD EPYC), summing to 3 s.", "HSE06+SOC single point with band energies, 2 runs (16 atoms, 36 k-points, light settings): 1.7 min (bands at 20 k-points) and 2.2 min (bands at 26 k-points) on 16 vCPUs (AMD EPYC).", "BoltzTraP2, band interpolation and Boltzmann transport, 3 runs (16 atoms, 42 bands): from 59 s (183 irreducible k-points) to 2.2 min (315 irreducible k-points) on 4 vCPUs (AMD EPYC), summing to 5.4 min.", "Together these used 1.9 vCPU-hours."]}}